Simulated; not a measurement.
{"formula": "Lu", "space_group": "P6_3/mmc", "property": "sound speeds, the Debye temperature, and rough estimates of the thermal conductivity", "method": {"name": "Christoffel's equation for sound, starting from the crystal as relaxed in vdW-DF-cx", "program": "VASP 6.6.1", "run_in": "vdW-DF-cx", "by_quantity": ["Debye temperature, longitudinal speed of sound, transverse speed of sound: vdW-DF-cx, from the elastic constants"], "in_general": "The elastic constants, from strained cells in the ground state's own method, give the speeds and the Debye temperature. Cahill's model gives the conductivity of a glass, and Slack's formula a rough one for the crystal, with no scattering calculated and the anharmonicity guessed from Poisson's ratio. In our test on 51 measured crystals, with r²SCAN's elastic constants, Slack's was typically off by a factor of 2.6, either way. The ground state's own program gives the stresses. Our own scripts fit the elastic constants to them, and apply the published formulas."}, "structure": {"cell": {"a": 3.448, "c": 5.352}, "sites": [["Lu", "2c", "1/3", "2/3", 0.25]], "relaxed_in": "vdW-DF-cx", "starting_structure": "a measured one from the Crystallography Open Database"}, "values": {"longitudinal_sound_speed_of_a_polycrystal_in_km/s": 3.04, "shear_sound_speed_of_a_polycrystal_in_km/s": 1.83, "Debye_mean_of_the_sound_speeds_in_km/s": 2.03, "highest_sound_speed_in_any_direction_in_km/s": 3.12, "lowest_sound_speed_in_any_direction_in_km/s": 1.79, "acoustic_impedance_of_a_polycrystal_in_MRayl": 32.1, "Debye_temperature_from_the_elastic_constants_in_K": 200, "least_lattice_thermal_conductivity_at_300_K_by_Cahill's_model_in_W/(m_K)": 0.4, "lattice_thermal_conductivity_at_300_K_by_Slack's_formula_in_W/(m_K)": null}, "notes_on_the_results": {"notes": ["Sound, from the elastic constants by VASP's vdW-DF-cx: in a polycrystal 3.04 km/s lengthwise and 1.83 in shear, from a bulk modulus of 50.4 GPa, a shear modulus of 35.5 GPa and a density of 10.55 g/cm³. Its acoustic impedance is 32.1 MRayl.", "The three waves' speeds in km/s are 3.06, 1.82 and 1.79 along a; 3.12, 1.79 and 1.79 along c. Over all directions they range from 1.79 to 3.12.", "Debye temperature: 200 K, from a mean speed of 2.03 km/s, which is over the single crystal's directions and weights the slowest waves most.", "Cahill's model gives 0.40 W/(m K) at 300 K for the conductivity that its lattice would have as a glass, which is roughly the least that it could have.", "In vdW-DF-cx it is a metal, whose electrons carry and scatter heat, so Slack's estimate is left out."]}, "run_times": {"this_calculation": ["The learned potential PET-OMat, finite-difference Hessian to precondition DFT's relaxation, 4 runs (2 atoms): 1 to 15 s each on 4 vCPUs (Intel Xeon), summing to 31 s.", "VASP, vdW-DF-cx relaxation in a fixed cell for the elastic constants, 4 runs (2 atoms, 8,640 k-points): from 1.8 min (1 step) to 19 min (2 steps) on 16 vCPUs (AMD EPYC), summing to 36 min.", "Together these used 9.6 vCPU-hours."]}}